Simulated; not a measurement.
{"formula": "ErAu4", "space_group": "I4/m", "property": "relaxed structure and formation energy", "method": {"name": "r²SCAN", "program": "our DFT code", "known_error": "On compounds of trivalent lanthanides with 4f in the core in our tests, it missed measured volumes by 1.5% and five formation enthalpies by 0.1 eV per atom on average. Its competing phases and elements may have used one too. Put on one zero, their energies agreed within 0.13 meV per atom in nine of ten, but about one magnetic run in fifty ended in another state."}, "notes": ["A learned potential took the relaxation's first steps, and DFT finished it. No distortion of lower symmetry was looked for, except any that an order of spins or orbitals brings, so the crystal may be unstable against one.", "The values with spin–orbit coupling rest on a further run, with no atom moved. All the others leave it out. The coupling's change in the states at the Fermi level is from a coarse mesh of k-points, which in our tests left it up to 0.06 per eV per atom off.", "The hull is built from a list of measured and predicted phases of these elements, in the same method. Most of those were relaxed by a learned potential and then loosely by DFT, which in a few left the potential's cell as it was.", "The states at the Fermi level are averaged over about 0.1 eV.", "The formation energy is relative to hcp Er (taken without spin, though weak 5d moments would lower it by about 20 meV per atom) and fcc Au.", "Our list of phases has no other structure of this formula, so none was compared.", "Er is calculated as trivalent, with its 4f electrons held in the core, so their moment and levels are left out. Its PAW file is pslibrary's, regenerated with an added f projector that was set by agreement with VASP.", "Holding 4f in the core leaves false steps in formation energy from one lanthanide to the next. The energy above the hull mostly cancels these steps. A frozen 4f shell overstates the lanthanides' contraction. In our r²SCAN tests against measured cells, insulators' volumes were typically 2% too large with Pr or Nd and 1 to 2% too small with Dy to Tm, against 0.5% too large with Y, La or Lu.", "Its values with spin–orbit coupling are our DFT code's without it, plus the changes that VASP finds in r²SCAN, since our DFT code can't add it with our PAW files that hold 4f electrons in the core."], "values": {"formation_energy_eV_per_atom": -0.655, "energy_above_hull_meV_per_atom": 0, "band_gap_eV": 0.0, "states_at_fermi_level_per_eV_per_atom": 0.28, "unenhanced_sommerfeld_coefficient_mJ_per_K2_per_mol_of_atoms": 0.66, "density_g_per_cm3": 16.92, "volume_Å3_per_atom": 18.75, "magnetic_order_without_4f_moments": "none", "formation_energy_with_spin_orbit_eV_per_atom": -0.65, "band_gap_with_spin_orbit_eV": 0.0, "states_at_fermi_level_with_spin_orbit_per_eV_per_atom": 0.28, "dimensions_of_bonding": 3, "is_polar": false, "nearest_neighbours_Å": {"Au–Au": 2.97, "Er–Au": 2.98}, "neighbours": {"Er": "12 Au (8 at 2.98 and 4 at 3.00 Å) [cuboctahedron]", "Au": "9 Au (6 at 2.97, 1 at 3.00 and 2 at 3.01 Å) and 3 Er (2 at 2.98 and 1 at 3.00 Å) [cuboctahedron]"}, "lowest_mixture_of_other_formulas": [{"formula": "ErAu3", "space_group": "Pmmn", "share_of_atoms": 0.8, "formation_energy_eV_per_atom": -0.791, "structure_is_from": "the Materials Project"}, {"formula": "Au", "share_of_atoms": 0.2}], "energy_above_that_mixture_meV_per_atom": -22}, "structure": {"cell": {"a": 6.716, "c": 4.157}, "sites": [["Er", "2a", 0, 0, 0], ["Au", "8h", 0.1994, 0.3996, 0]], "relaxed_in": "r²SCAN", "before_relaxation": {"source": "a calculated one from the Materials Project", "space_group": "I4/m", "cell": {"a": 6.72, "c": 4.164}, "sites": [["Er", "2a", 0, 0, 0], ["Au", "8h", 0.1989, 0.3998, 0]]}}, "notes_on_the_results": {"notes": ["The relaxed crystal is itself among the listed phases, one from the Materials Project, and the Materials Project or the COD lists a sample in its space group.", "No lower state came from starting with parallel spins."]}, "run_times": {"relaxation_and_ground_state": ["Our DFT code, r²SCAN single point, 5 runs (5 atoms): from 6 s (360 k-points, light settings) to 12 s (1,215 k-points) on 4 vCPUs (AMD EPYC), summing to 42 s.", "Our DFT code, r²SCAN relaxation (5 atoms, 384 k-points, 5 steps): 14 s on 4 vCPUs (AMD EPYC).", "Our DFT code, r²SCAN single point with band energies (5 atoms, 500 k-points, bands at 366 k-points): 18 s on 4 vCPUs (AMD EPYC)."]}}